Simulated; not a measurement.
{"formula": "La7IrPt4", "space_group": "Cm", "property": "electric field gradients and quadrupole couplings", "method": {"name": "r²SCAN", "program": "dft", "known_error": "These runs use's own PAW data, which differ from the ground state's."}, "notes": ["The gradients are for atoms at rest. Vzz is the tensor's principal value of largest size. A coupling is the size of eQVzz/h, for the isotope's tabulated quadrupole moment Q (Stone, IAEA, INDC(NDS)-0833, 2021). A site's number counts its element's sites in the structure's order.", "Spin–orbit coupling is left out, which can move the gradients at and beside Ir and Pt. In our tests it moved some heavy elements' by next to nothing, and Bi's in Bi₂Se₃ by over half."], "caution": "Some of these results are doubtful; see the notes after them.", "values": {"sites": {"La1": {"Vzz_1e21_V_per_m2": 6.22, "asymmetry": 0.07, "isotope": "139La", "quadrupole_coupling_size_MHz": 31.0, "highest_NQR_line_MHz": 6.64}, "La2": {"Vzz_1e21_V_per_m2": 6.37, "asymmetry": 0.18, "isotope": "139La", "quadrupole_coupling_size_MHz": 31.7, "highest_NQR_line_MHz": 6.78}, "La3": {"Vzz_1e21_V_per_m2": 9.09, "asymmetry": 0.01, "isotope": "139La", "quadrupole_coupling_size_MHz": 45.3, "highest_NQR_line_MHz": 9.7}, "La4": {"Vzz_1e21_V_per_m2": 6.33, "asymmetry": 0.17, "isotope": "139La", "quadrupole_coupling_size_MHz": 31.5, "highest_NQR_line_MHz": 6.73}, "La5": {"Vzz_1e21_V_per_m2": 6.48, "asymmetry": 0.16, "isotope": "139La", "quadrupole_coupling_size_MHz": 32.3, "highest_NQR_line_MHz": 6.9}, "La6": {"Vzz_1e21_V_per_m2": -5.02, "asymmetry": 0.37, "isotope": "139La", "quadrupole_coupling_size_MHz": 25.0, "highest_NQR_line_MHz": 5.29}, "La7": {"Vzz_1e21_V_per_m2": -3.89, "asymmetry": 0.57, "isotope": "139La", "quadrupole_coupling_size_MHz": 19.4, "highest_NQR_line_MHz": 4.01}, "Ir": {"Vzz_1e21_V_per_m2": -2.19, "asymmetry": 0.39, "Vzz_axis": "at 76° to its shortest bond (to La)", "isotope": "191Ir", "quadrupole_coupling_size_MHz": 43.2, "highest_NQR_line_MHz": 22.1}, "Pt1": {"Vzz_1e21_V_per_m2": -24.6, "asymmetry": 0.06}, "Pt2": {"Vzz_1e21_V_per_m2": -25.4, "asymmetry": 0.08}, "Pt3": {"Vzz_1e21_V_per_m2": -7.4, "asymmetry": 0.17}, "Pt4": {"Vzz_1e21_V_per_m2": -2.9, "asymmetry": 0.86}}}, "structure": {"cell": {"a": 13.926, "b": 4.143, "c": 12.717, "beta": 105.4}, "sites": [["La", "2a", 0, 0, 0], ["La", "2a", 0.0734, 0, 0.3098], ["La", "2a", 0.2313, 0, 0.8672], ["La", "2a", 0.385, 0, 0.4146], ["La", "2a", 0.4749, 0, 0.7262], ["La", "2a", 0.6884, 0, 0.5788], ["La", "2a", 0.7715, 0, 0.1443], ["Ir", "2a", 0.6193, 0, 0.9369], ["Pt", "2a", 0.0337, 0, 0.5436], ["Pt", "2a", 0.427, 0, 0.181], ["Pt", "2a", 0.7293, 0, 0.3622], ["Pt", "2a", 0.8479, 0, 0.7866]], "relaxed_in": "r²SCAN", "starting_structure": "a calculated one from the Alexandria database"}, "ground_state": {"method": "r²SCAN", "program": "dft", "energy_above_hull_meV_per_atom": 11, "magnetic_order": "none"}, "notes_on_the_results": {"notes": ["By Löwdin's projections in the DFT code, Ir's d orbitals hold 8.12 electrons, and dxy + dx²−y² − (dxz + dyz)/2 − dz² is +0.03, with z along the axis of Vzz. These counts move charge from anions to cations, so they compare only between sites with like neighbours, and to about 0.03 electron. A positive imbalance makes Vzz more positive, but uneven p orbitals, which aren't counted, often outweigh it.", "The gradient at Pt1, Pt2, Pt3 and Pt4 is what is left of large parts that cancel.", "The gradient at Ir is less sure than the known error says.", "At La1, La2, La3, La4, La5, La6, La7, Pt1, Pt2, Pt3 and Pt4, a coarser mesh of k-points may change the gradient by up to a quarter, or by 0.04 × 10²¹ V/m² where it is small.", "We haven't compared a gradient at Pt1, Pt2, Pt3 and Pt4 with measurement, so the known error doesn't cover it.", "Where the asymmetry is near 1, Vzz's sign and axis say little."]}, "run_times": {"this_property": ["r²SCAN single point with electric field gradients (12 atoms, 576 k-points): 2.2 min on 16 vCPUs (Intel Xeon).", "r²SCAN single point with electric field gradients on a coarser k-mesh as a check (12 atoms, 288 k-points): 3.0 min on 4 vCPUs (Intel Xeon).", "r²SCAN single point (12 atoms, 288 k-points): 41 s on 16 vCPUs (AMD EPYC).", "Together these used 58 vCPU-minutes."]}}